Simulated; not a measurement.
{"material": "ZrO2 with Sn on 25% of the cation sites, stress-free", "series": ["Fluorite oxides with 8 Sn on cation sites, in a cell of 32 formula units, stress-free: the host changes", "ZrO2 with 8 X on cation sites, in a cell of 32 formula units, stress-free: the element X changes", "ZrO2 with n Sn on cation sites, in a cell of 32 formula units, stress-free: the number n changes"], "method": "Plane-wave PAW DFT in our DFT code, with static nuclei, in a neutral periodic cell of 32 formula units, Zr24Sn8O64. Structures were searched with the learned potential PET-MAD, which also proposed the steps, and relaxed on r²SCAN+rVV10's forces at the k-point (¼, ¼, ¼). Values in r²SCAN, PBEsol and LDA are each relaxed again in that functional, on its own lattice, and HSE06's are single points on the r²SCAN+rVV10 structures. Energies, gaps and charges are taken on four k-points that include Γ, after a search for lower electronic states, which also tries spin in the main method, and in the others if the gap is narrow. A gap is between the last filled and the first empty level there, a defect's included. The smooth cutoff is centred at 570 eV, or 510 eV in HSE06. The cell's edges are free and its angles held. The polar phase's long axis is a, its polar and spacer layers alternate along b, and its polar axis is c. Space groups are those of the pure oxides. The starting state was tested for a plateau by relaxing its atoms further, towards 0.001 eV/Å, and then its cell if they moved, and any fall of over 0.5 meV per formula unit was kept. The reversed states and any minimum on a route weren't tested so. The cations are in one fixed quasi-random arrangement. Coordinations are Hoppe's effective ones, with their weighted bond lengths. The dopants' and vacancies' sites aren't searched again in the reversed state, so it can differ in energy. Uniform reversal is a climbing elastic band on which the rows of anions along c are held in step, as is the ions' net shift along a and b. The atoms are otherwise free. A barrier is its top over the starting state. That top wasn't tested for a second unstable direction, so a lower way may lie beside it. The polarisation is half the charge that a reversal moves along c, by Berry phases. Those phases, and the images' and the reversed state's energies, are at (¼, ¼, ¼). The steepest slope is the field along c at which the band's own path would run downhill throughout. Nothing is relaxed in a field, so it only estimates the intrinsic coercive field. Real films switch by nuclei and moving walls, at lower fields. The free path holds no atoms, and its barrier depends on the cell's size. It was searched with PET-MAD, on which its way between the saddles rests. The other methods have only the saddle that is highest in the main one.", "known_errors": ["The checks against measurements give mean differences, for r²SCAN+rVV10 unless another method is named. Our marks were set beforehand. A value's is in brackets, and changes between compositions or stresses have to be within 50% of their size, with 80% going the right way.", "The polarisation by the tetragonal route, against spontaneous ones inferred from Y-doped HfO2 films: 12% off on 3 values (mark 20%). This met our marks.", "That polarisation, against √3 times the remanent one of (111) HfO2 films with Ce, Y or Zr: 2.1 times as large on 5 values (mark 20%); the changes are 46% off; 2 of 2 go the right way. This missed our marks. A remanent value counts only the part of a film that is polar and switches.", "The steepest slope of a uniform reversal's energy against its polarisation, on the route where it's least, against the coercive fields along c of (111) HfO2 films with Ce, Y or Zr: 7.7 times as large on 5 values (mark 50%). This missed our marks. Films switch by nuclei and moving walls.", "Barriers have no measured values. Other dopants weren't checked, nor the effects of vacancies or strain.", "VASP's r²SCAN+rVV10 differs by 4% on 22 barriers (of 74 meV per formula unit on average).", "In undoped crystals, on 24 barriers (of 106 meV per formula unit on average), the differences from the RPA are 5% for r²SCAN+rVV10, 7% for r²SCAN, 5% for PBEsol, 9% for LDA and 12% for HSE06.", "The free path is searched twice, the second time harder, and the lower sound one is kept. ", "Our DFT code warns that the Berry phases' mesh is coarse, but 2×2×4 k-points changed 15 polarisations by 0.3% at most.", "Another quasi-random arrangement of the dopants changed 48 uniform barriers by 11% on average, and 37 meV per formula unit at most."], "starting_state": {"r²SCAN+rVV10": {"a_b_c_A": [5.336, 5.039, 5.098], "volume_per_cation_site_A3": 34.26, "by_element": {"Sn": {"coordination": 6.0, "bond_A": 2.088, "bader_charge_e": 2.59}, "Zr": {"coordination": 6.4, "bond_A": 2.136, "bader_charge_e": 2.69}, "O": {"coordination": 3.2, "bond_A": 2.124, "bader_charge_e": -1.33}}, "mean_anion_shifts_from_fluorite_A": {"tetragonal_along_a": 0.397, "polar_along_c": 0.217, "antipolar_along_c": 0.275}}, "gap_eV": {"r²SCAN+rVV10": 3.95, "HSE06": 5.01}}, "uniform_reversal": {"by the tetragonal structure": {"motion": "The threefold oxygens go back through their fluorite sites, and the same layers end polar.", "barrier_meV_per_formula_unit": {"r²SCAN+rVV10": 35.7, "r²SCAN": 39.0, "PBEsol": 31.6, "LDA": 29.3, "HSE06": 38.6}, "polarisation_uC_per_cm2": {"r²SCAN+rVV10": 37.8, "r²SCAN": 28.1, "PBEsol": 41.1, "LDA": 48.4}, "steepest_slope_as_a_field_there_and_back_MV_per_cm": {"r²SCAN+rVV10": [14.6, 8.2], "r²SCAN": [20.2, 11.5], "PBEsol": [12.1, 7.2], "LDA": [10.3, 7.3]}, "reversed_state's_energy_meV_per_formula_unit": {"r²SCAN+rVV10": -2.2, "r²SCAN": -3.0, "PBEsol": -1.1, "LDA": -0.4}, "r²SCAN+rVV10": {"tetragonal_minimum": "yes", "anions'_mean_travel_against_the_cations_A": 0.425, "effective_charge_of_an_anion_over_that_travel_e": -1.9, "images": {"charge_switched_uC_per_cm2": [0.0, 7.4, 13.2, 21.0, 25.7, 32.1, 38.3, 42.9, 46.9, 52.7, 61.2, 68.1, 75.5], "energy_meV_per_formula_unit": [0.0, 7.8, 25.0, 35.8, 32.7, 22.7, 16.2, 20.1, 20.3, 20.8, 14.0, 2.6, -2.2], "largest_force_left_eV_per_A": 0.03}}, "top": {"r²SCAN+rVV10": {"a_b_c_A": [5.291, 5.08, 5.083], "volume_per_cation_site_A3": 34.15, "by_element": {"Sn": {"coordination": 5.5, "bond_A": 2.067, "bader_charge_e": 2.58}, "Zr": {"coordination": 6.2, "bond_A": 2.133, "bader_charge_e": 2.69}, "O": {"coordination": 3.0, "bond_A": 2.117, "bader_charge_e": -1.33}}, "mean_anion_shifts_from_fluorite_A": {"tetragonal_along_a": 0.341, "polar_along_c": 0.092, "antipolar_along_c": 0.106}}, "gap_eV": {"r²SCAN+rVV10": 4.05, "HSE06": 5.11}}}, "with the layers changing roles": {"motion": "The spacer layers turn polar as the polar ones turn into spacers. Halfway is the Pbcn structure, or the tetragonal one where the antipolar shift vanishes.", "barrier_meV_per_formula_unit": {"r²SCAN+rVV10": 15.1, "PBEsol": 21.0}, "HSE06_along_the_band": {"about": "The r²SCAN+rVV10 top is image 3, where the start is 0. HSE06 was run on each inner image whose r²SCAN+rVV10 energy over the start is positive and exceeds 80% of HSE06's at that top, and its highest counts as its top. Its own path wasn't relaxed.", "energy_by_image_meV_per_formula_unit": {"1": -6.2, "2": -10.3, "3": -19.6, "4": -30.3, "5": -39.2, "6": -44.2, "7": -40.3, "8": -33.3, "9": -24.3, "10": -16.5}}, "polarisation_uC_per_cm2": {"r²SCAN+rVV10": 36.8, "r²SCAN": 29.4, "PBEsol": 39.6, "LDA": 46.9}, "steepest_slope_as_a_field_there_and_back_MV_per_cm": {"r²SCAN+rVV10": [3.9, 5.4], "r²SCAN": [5.6, 5.4], "PBEsol": [4.9, 6.1]}, "reversed_state's_energy_meV_per_formula_unit": {"r²SCAN+rVV10": -5.6, "r²SCAN": -6.6, "PBEsol": -3.0, "LDA": 0.3}, "no_field": "In LDA the band takes another way, or is too irregular for one.", "antipolar_shift_near_halfway_A": {"r²SCAN+rVV10": 0.36, "r²SCAN": 0.36, "PBEsol": 0.36, "LDA": 0.06}, "r²SCAN+rVV10": {"anions'_mean_travel_against_the_cations_A": 0.417, "effective_charge_of_an_anion_over_that_travel_e": -1.89, "images": {"charge_switched_uC_per_cm2": [0.0, 8.1, 17.3, 26.8, 32.1, 36.2, 38.5, 40.0, 43.6, 48.0, 56.8, 65.3, 73.5], "energy_meV_per_formula_unit": [0.0, 3.7, 11.2, 15.1, 13.6, 11.3, 10.8, 11.0, 12.6, 13.7, 8.8, -0.7, -5.6], "largest_force_left_eV_per_A": 0.04}}, "top": {"r²SCAN+rVV10": {"a_b_c_A": [5.534, 5.01, 5.15], "volume_per_cation_site_A3": 35.69, "by_element": {"Sn": {"coordination": 5.9, "bond_A": 2.067, "bader_charge_e": 2.6}, "Zr": {"coordination": 5.7, "bond_A": 2.099, "bader_charge_e": 2.7}, "O": {"coordination": 2.9, "bond_A": 2.091, "bader_charge_e": -1.34}}, "mean_anion_shifts_from_fluorite_A": {"tetragonal_along_a": 0.487, "polar_along_c": 0.07, "antipolar_along_c": 0.311}}, "gap_eV": {"r²SCAN+rVV10": 4.32, "HSE06": 5.39}}}, "across the cation planes": {"motion": "The threefold oxygens go on through a plane of cations, by the Pbcm structure. That moves charge the opposite way to the other two routes.", "barrier_meV_per_formula_unit": {"r²SCAN+rVV10": 139.2, "r²SCAN": 162.3, "PBEsol": 140.8, "LDA": 132.4, "HSE06": 184.1}, "polarisation_uC_per_cm2": {"r²SCAN+rVV10": 80.4, "r²SCAN": 88.3, "PBEsol": 77.6, "LDA": 73.4}, "steepest_slope_as_a_field_there_and_back_MV_per_cm": {"r²SCAN+rVV10": [13.3, 13.2], "r²SCAN": [14.2, 13.9], "PBEsol": [13.6, 13.6], "LDA": [13.8, 13.7]}, "reversed_state's_energy_meV_per_formula_unit": {"r²SCAN+rVV10": 1.5, "r²SCAN": 1.6, "PBEsol": 1.7, "LDA": 1.4}, "r²SCAN+rVV10": {"anions'_mean_travel_against_the_cations_A": 0.838, "effective_charge_of_an_anion_over_that_travel_e": -2.05, "images": {"charge_switched_uC_per_cm2": [0.0, 10.4, 22.2, 39.1, 59.1, 80.7, 101.9, 121.9, 138.9, 150.5, 160.8], "energy_meV_per_formula_unit": [0.0, 5.3, 26.3, 72.6, 118.9, 139.1, 119.3, 73.3, 27.3, 6.8, 1.5], "largest_force_left_eV_per_A": 0.03}}, "top": {"r²SCAN+rVV10": {"a_b_c_A": [5.273, 4.994, 5.006], "volume_per_cation_site_A3": 32.96, "by_element": {"Sn": {"coordination": 5.9, "bond_A": 2.087, "bader_charge_e": 2.58}, "Zr": {"coordination": 6.2, "bond_A": 2.136, "bader_charge_e": 2.68}, "O": {"coordination": 3.1, "bond_A": 2.109, "bader_charge_e": -1.33}}, "mean_anion_shifts_from_fluorite_A": {"tetragonal_along_a": 0.368, "polar_along_c": 0.626, "antipolar_along_c": 0.625}}, "gap_eV": {"r²SCAN+rVV10": 3.65, "HSE06": 4.63}}}}, "easiest_uniform_route": {"r²SCAN+rVV10": "with the layers changing roles", "PBEsol": "with the layers changing roles"}, "lowest_free_path_found": {"search": "PET-MAD relaxed 14 paths, towards 3 reversed states. The one that was kept, by its r²SCAN+rVV10 top, began as the route with the layers changing roles, taken as a moving front. It has 2 high summits in PET-MAD, of which r²SCAN+rVV10 refined 1.", "barrier_meV_per_formula_unit": {"r²SCAN+rVV10": 14.6, "r²SCAN": 1.1, "PBEsol": 20.5, "LDA": 17.8}, "note": "Its rows of oxygen are in step at its top, as at a saddle of uniform reversal, though a single atom can lead the motion there.", "PET-MAD": {"deepest_well_on_the_way_under_both_polar_states_meV_per_formula_unit": 3}, "r²SCAN+rVV10": {"barrier_eV_per_cell": 0.47, "rows_of_oxygen_at_the_top": {"under a fifth of the way": 0, "on their way": 16, "over four fifths of the way": 0}}, "top": {"r²SCAN+rVV10": {"a_b_c_A": [5.53, 5.012, 5.149], "volume_per_cation_site_A3": 35.68, "by_element": {"Sn": {"coordination": 5.9, "bond_A": 2.067, "bader_charge_e": 2.6}, "Zr": {"coordination": 5.7, "bond_A": 2.1, "bader_charge_e": 2.7}, "O": {"coordination": 2.9, "bond_A": 2.092, "bader_charge_e": -1.34}}, "mean_anion_shifts_from_fluorite_A": {"tetragonal_along_a": 0.485, "polar_along_c": 0.068, "antipolar_along_c": 0.309}}, "gap_eV": {"r²SCAN+rVV10": 4.33, "HSE06": 5.4}}}, "changes": {"from": "ZrO2, stress-free", "the barrier to uniform reversal by the tetragonal structure, in meV per formula unit": {"r²SCAN+rVV10": -6.5, "r²SCAN": -1.8, "PBEsol": -9.9, "LDA": -9.7, "HSE06": -2.5, "methods_agree_on_the_sign": "too close to tell"}, "the barrier to uniform reversal with the layers changing roles, in meV per formula unit": {"methods_agree_on_the_sign": "yes among these, but there is no value in LDA", "note": "The other case's record lists a doubt on this."}, "the barrier to uniform reversal across the cation planes, in meV per formula unit": {"r²SCAN+rVV10": 10.1, "r²SCAN": 19.9, "PBEsol": 6.0, "LDA": 1.7, "HSE06": 20.3, "methods_agree_on_the_sign": "too close to tell"}, "the barrier on the lowest free path found, in meV per formula unit": {"r²SCAN+rVV10": -27.6, "r²SCAN": -39.7, "PBEsol": -21.1, "LDA": -20.5, "methods_agree_on_the_sign": "yes", "note": "The two paths lead to different reversed states, by different routes, which the methods can rank differently."}, "the polarisation that reverses by the tetragonal structure, in μC/cm²": {"r²SCAN+rVV10": -15.9, "r²SCAN": -23.6, "PBEsol": -13.4, "LDA": -8.0, "methods_agree_on_the_sign": "yes"}, "the polarisation that reverses across the cation planes, in μC/cm²": {"r²SCAN+rVV10": 13.9, "r²SCAN": 20.5, "PBEsol": 11.4, "LDA": 7.3, "methods_agree_on_the_sign": "yes"}}, "r²SCAN+rVV10_structure_at_the_top_with_the_layers_changing_roles": {"cell_A": [[11.069, 0.0, 0.0], [0.0, 10.019, 0.0], [0.0, 0.0, 10.3]], "fractional_positions": {"Sn": "0.0327 0.0018 0.0123; 0.2184 0.5013 0.2633; 0.4737 0.2582 0.2682; 0.5370 0.5012 0.5138; 0.4672 0.7472 0.7551; 0.7212 0.5020 0.2597; 0.7205 0.5034 0.7618; 0.7846 0.7487 0.0109", "Zr": "0.0184 0.0085 0.5053; 0.9783 0.2476 0.2597; 0.9750 0.2470 0.7603; 0.0261 0.5030 0.0052; 0.0170 0.5008 0.5126; 0.9807 0.7473 0.2594; 0.9810 0.7534 0.7568; 0.2343 0.0053 0.2616; 0.2301 0.0047 0.7546; 0.2762 0.2528 0.0127; 0.2702 0.2489 0.5134; 0.2286 0.5020 0.7558; 0.2728 0.7481 0.0068; 0.2674 0.7426 0.5010; 0.5191 0.9985 0.0168; 0.5216 0.0034 0.5064; 0.4779 0.2399 0.7598; 0.5226 0.5055 0.0051; 0.4770 0.7476 0.2585; 0.7303 0.0048 0.2568; 0.7230 0.9956 0.7664; 0.7736 0.2494 0.0108; 0.7703 0.2443 0.5126; 0.7747 0.7503 0.5061", "O": "0.1650 0.1240 0.1143; 0.0957 0.1299 0.3658; 0.1553 0.1299 0.6175; 0.0827 0.1205 0.8636; 0.0788 0.3924 0.1709; 0.1761 0.3943 0.4241; 0.0753 0.3930 0.6713; 0.1778 0.3937 0.9198; 0.1684 0.6221 0.1143; 0.0909 0.6250 0.3670; 0.1618 0.6238 0.6136; 0.0916 0.6281 0.8637; 0.0786 0.8922 0.1704; 0.1731 0.8941 0.4168; 0.0750 0.8967 0.6647; 0.1730 0.8923 0.9166; 0.4178 0.1372 0.1186; 0.3453 0.1308 0.3670; 0.4021 0.1138 0.6203; 0.3340 0.1273 0.8684; 0.3289 0.3666 0.1783; 0.4295 0.3617 0.4332; 0.3249 0.3519 0.6759; 0.4284 0.3552 0.9229; 0.4203 0.6376 0.1032; 0.3331 0.6301 0.3493; 0.4159 0.6230 0.6034; 0.3403 0.6252 0.8599; 0.3304 0.8680 0.1607; 0.4197 0.8601 0.4180; 0.3196 0.8488 0.6694; 0.4236 0.8601 0.9143; 0.6675 0.1185 0.1081; 0.5923 0.1338 0.3632; 0.6547 0.1229 0.6187; 0.5816 0.1145 0.8661; 0.5783 0.3923 0.1717; 0.6791 0.3934 0.4224; 0.5769 0.3879 0.6739; 0.6770 0.3943 0.9215; 0.6700 0.6220 0.1064; 0.5886 0.6228 0.3611; 0.6734 0.6144 0.6047; 0.5822 0.6206 0.8492; 0.5753 0.8952 0.1782; 0.6738 0.8969 0.4220; 0.5729 0.8845 0.6679; 0.6741 0.8851 0.9284; 0.9148 0.1232 0.1107; 0.8451 0.1211 0.3679; 0.9081 0.1289 0.6133; 0.8277 0.1357 0.8559; 0.8279 0.3608 0.1762; 0.9271 0.3517 0.4240; 0.8267 0.3672 0.6702; 0.9283 0.3561 0.9250; 0.9218 0.6354 0.1038; 0.8401 0.6210 0.3573; 0.9192 0.6387 0.6073; 0.8369 0.6286 0.8568; 0.8240 0.8545 0.1755; 0.9248 0.8575 0.4184; 0.8251 0.8608 0.6689; 0.9232 0.8666 0.9209"}}, "notes_on_the_results": {"doubts": ["On the route with the layers changing roles none of HSE06's inner points lies above the start, so it's given no barrier.", "In LDA the band with the layers changing roles settled on another way than in r²SCAN+rVV10, so its top (27.0 meV per formula unit) isn't counted as this route's barrier.", "The structure found as the free path's top lies no higher than an end of its path in HSE06 (-19.4 meV per formula unit), so it's no top there, and isn't given as a barrier."]}, "run_times": ["tighter r²SCAN+rVV10 relaxations of the phases in our DFT code, 15 runs (96 atoms): 40 to 193 s each on 8 vCPUs (AMD EPYC, AMD EPYC 9755, Intel Xeon).", "one route's r²SCAN+rVV10 relaxations and elastic bands in our DFT code, with starts and steps from PET-MAD, 3 runs (96 atoms): 491 to 1,878 s each on 8 vCPUs (AMD EPYC, Intel Xeon).", "a search for paths with PET-MAD, and its r²SCAN+rVV10 saddles in our DFT code, 2 runs (96 atoms): 528 to 952 s each on 16 vCPUs (AMD EPYC).", "r²SCAN+rVV10 single points in our DFT code, with a search for lower electronic states and Bader charges (96 atoms): 648 s on 16 vCPUs (AMD EPYC).", "the phases, bands and saddle relaxed again in r²SCAN, in our DFT code, with steps from PET-MAD (96 atoms): 2,095 s on 8 vCPUs (Intel Xeon).", "tighter r²SCAN relaxations of the phases in our DFT code (96 atoms): 700 s on 8 vCPUs (Intel Xeon).", "r²SCAN single points in our DFT code, with a search for lower electronic states (96 atoms): 3,307 s on 8 vCPUs (Intel Xeon).", "the phases, bands and saddle relaxed again in PBEsol, in our DFT code, with steps from PET-MAD (96 atoms): 1,350 s on 8 vCPUs (Intel Xeon).", "tighter PBEsol relaxations of the phases in our DFT code (96 atoms): 249 s on 8 vCPUs (AMD EPYC).", "PBEsol single points in our DFT code, with a search for lower electronic states (96 atoms): 773 s on 8 vCPUs (Intel Xeon).", "the phases, bands and saddle relaxed again in LDA, in our DFT code, with steps from PET-MAD (96 atoms): 1,867 s on 8 vCPUs (AMD EPYC).", "tighter LDA relaxations of the phases in our DFT code (96 atoms): 709 s on 8 vCPUs (Intel Xeon).", "LDA single points in our DFT code, with a search for lower electronic states (96 atoms): 399 s on 8 vCPUs (Intel Xeon).", "HSE06 single points in our DFT code, with a search for lower electronic states (96 atoms): 5,253 s on 16 vCPUs (Intel Xeon).", "r²SCAN+rVV10 single points in our DFT code, with a search for lower electronic states and Berry phases (96 atoms): 1,164 s on 16 vCPUs (AMD EPYC).", "r²SCAN single points in our DFT code, with a search for lower electronic states and Berry phases (96 atoms): 2,372 s on 8 vCPUs (Intel Xeon).", "PBEsol single points in our DFT code, with a search for lower electronic states and Berry phases (96 atoms): 618 s on 8 vCPUs (Intel Xeon).", "LDA single points in our DFT code, with a search for lower electronic states and Berry phases (96 atoms): 545 s on 8 vCPUs (Intel Xeon).", "r²SCAN+rVV10 single points in our DFT code, with a search for lower electronic states, 2 runs (96 atoms): 145 to 433 s each on 16 vCPUs (AMD EPYC, Intel Xeon).", "HSE06 single points in our DFT code, with a search for lower electronic states (96 atoms): 76 s on one H100."]}